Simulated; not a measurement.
{"formula": "NiGe", "space_group": "C2/m", "property": "surface energy and work function", "of": {"face": "(1 0 0)", "terminations": ["Ge, with Ni at 0.22 Å beneath it as cut", "Ge, with 2 Ni at 0.81 Å beneath it as cut"]}, "method": {"name": "r²SCAN on a slab", "program": "dft", "known_error": "In our r²SCAN tests, work functions were 0.2 eV too low on average and up to 0.7 (37 faces of 16 crystals), and five elements' mean surface energies within 21% of measurement; compounds' are untested."}, "notes": ["The slab has no spin, so any moment that Ni would take up at the face is left out.", "The surface stress is rough: in our test on one face of a metal, it went from 0.8 to 1.9 N/m with the mesh and the thickness.", "The cut breaks 27.0 Ni–Ge (2.43 to 2.91 Å) and 10.8 Ni–Ni (2.61 to 2.69 Å) bonds per nm², for the two new faces together.", "The slab's two sides differ, so its energy and stress are their means, and any pair of numbers is in the order of the terminations.", "The slab is bare and stoichiometric. A learned potential (PET-OMat) chose its cut and starting positions, from which r²SCAN relaxed it, with its middle held. A reconstruction may have been missed, and no other thickness was tried."], "structure": {"cell": {"a": 11.691, "b": 3.776, "c": 4.902, "beta": 101.3}, "sites": [["Ni", "2a", 0, 0, 0], ["Ni", "2c", 0, 0, 0.5], ["Ni", "4i", 0.2048, 0, 0.3291], ["Ge", "4i", 0.1859, 0, 0.825], ["Ge", "4i", 0.4293, 0, 0.71]], "relaxed_in": "r²SCAN", "starting_structure": "a calculated one from the Alexandria database", "slab": {"atoms": 24, "thickness_A": 17.2, "surface_cell": {"a": 3.78, "b": 4.9, "gamma": 90.0}}}, "values": {"mean_surface_energy_J_per_m2": 1.19, "work_function_eV": [4.7, 4.82], "mean_tensile_surface_stress_averaged_over_directions_N_per_m": 0.5, "outer_atoms_move_out_from_slab_middle_A": [{"Ge": -0.03}, {"Ge": -0.05}]}, "ground_state": {"method": "r²SCAN", "program": "dft", "energy_above_hull_meV_per_atom": 42, "magnetic_order": "none"}, "notes_on_the_results": {"notes": ["The remaining notes are on the crystal's structure and ground state.", "The crystal lies 42 meV per atom above another structure of this formula, a measured one (COD 9008935) in space group Pnma."]}, "run_times": {"this_property": ["The learned potential PET-OMat, first guess at the structure, which DFT may not use (8 atoms): 8 s on 4 vCPUs (AMD EPYC).", "The learned potential PET-OMat, screening and relaxations of candidate slabs, 4 runs (at most 112 atoms): from 38 s (1 face) to 5.2 min (17 faces) on 16 vCPUs (AMD EPYC), summing to 8.3 min.", "r²SCAN relaxation in a fixed cell, 3 runs (cell with vacuum): from 53 s (24 atoms, 80 k-points, 5 steps) to 86 s (48 atoms, 30 k-points, 4 steps) on 16 vCPUs (AMD EPYC), summing to 3.5 min.", "r²SCAN single point, 6 runs: from 19 s (8 atoms, 2,160 k-points) to 83 s (48 atoms, 56 k-points, cell with vacuum) on 16 vCPUs (AMD EPYC), summing to 5.3 min.", "Together these used 4.6 vCPU-hours.", "These runs were for 3 cuts of its faces together."]}}